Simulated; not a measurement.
{"formula": "Ho5NiPb3", "space_group": "P6_3/mcm", "property": "optical response and colour of a metal", "method": {"name": "r²SCAN", "program": "our DFT code", "known_error": "In our tests on 21 metals, its reflectance near 633 nm missed the measured one by 4 percentage points in the median, but by 19 to 28 in copper, TiN and AuAl₂, and in an earlier test by 38 in VN."}, "notes": ["The spectrum is that of independent particles, without local fields or spin–orbit coupling. The free electrons' damping isn't calculated, but taken as 0.1 eV. The transitions between bands are smeared by 0.1 eV, and their lifetimes, which would smooth peaks and dips, are left out.", "A reflectance is a flat surface's at normal incidence, and the colour is that of its mirror reflection in daylight. They and ε are means over polarisations. The film is free-standing and has that mean ε, and the sunlight is AM1.5G. The sphere is far smaller than the wavelength, and a value for a range is a mean over photon energy. The dip is the lowest clear local minimum from 390 to 750 nm, and its place is only rough.", "The 4f electrons of Ho are held in the core, so every transition from or to them is missing.", "The lowest plasmon is taken as the first energy at which ε₁ rises through zero with an ε₂ under 2, or under 5 if that zero is sharp. The strongest peak of energy loss can lie far higher. Over 8 eV ε₁ often grazes zero, so the plasmon can be many eV wide, and another zero could have counted. Its energy hasn't been tested against measurement.", "The remaining notes are on the crystal's structure and ground state.", "Ho is calculated as trivalent, with its 4f electrons held in the core, so their moment and levels are left out. Its PAW file is pslibrary's, regenerated with an added f projector that was set by agreement with VASP.", "The ground state's values with spin–orbit coupling are our DFT code's without it, plus the changes that VASP finds in r²SCAN, since our DFT code can't add it with our PAW files that hold 4f electrons in the core."], "structure": {"cell": {"a": 9.046, "c": 6.675}, "sites": [["Ho", "4d", "1/3", "2/3", 0], ["Ho", "6g", 0.2363, 0, 0.25], ["Ni", "2b", 0, 0, 0], ["Pb", "6g", 0.5997, 0, 0.25]], "relaxed_in": "r²SCAN", "starting_structure": "a calculated one from the Materials Project"}, "values": {"unscreened_plasma_energy_of_free_electrons_eV": 2.29, "least_unscreened_plasma_energy_over_polarisations_eV": 1.77, "polarisation_of_plasmon_and_onset": "along c", "lowest_plasmon_eV": 12.95, "interband_onset_eV": null, "reflectance_percent": {"450 nm": 51, "550 nm": 44, "633 nm": 50, "650 nm": 50}, "permittivity_at_633_nm": {"ε1": 2.4, "ε2": 17}, "dip_in_reflectance": {"wavelength_nm": 550, "reflectance_percent": 44}, "interband_ε2": {"0.5 eV": 53, "0.75 eV": 38, "1 eV": 24, "1.25 eV": 19, "1.5 eV": 19, "2 eV": 16, "3 eV": 12, "5 eV": 9.7}, "colour_CIELAB": {"L*": 74, "a*": 4, "b*": -5, "C*": 6}, "sunlight_absorbed_by_an_opaque_piece_percent": 48, "daylight_through_a_10_nm_film_percent": 29, "width_of_hyperbolic_range_eV": 0.0, "absorption_of_a_small_sphere_in_water_um2_per_um3": {"400 to 700 nm": 16, "700 to 1350 nm": 6.3}, "mean_interband_ε2_from_800_to_2500_nm": 29}, "ground_state": {"method": "r²SCAN", "program": "our DFT code", "energy_above_hull_meV_per_atom": 13, "magnetic_order_without_4f_moments": "none"}, "notes_on_the_results": {"notes": ["The free electrons' plasma energy is 2.29 eV (1.8 across c and 3.1 along c). The plasmon is given for light polarised along c, where the crystal conducts best. That polarisation's ε₁ first rises through zero at 0.90 eV, but with an ε₂ of 21 that is too damped to count as a plasmon. The lowest zero that is sharp, or has little loss, is the plasmon at 12.95 eV.", "For light polarised along c, the ε₂ of the transitions between bands is already over 1 at 0.3 eV, the lowest energy that is looked at, so no onset is given. A clear window, in which it stays under 1 just above the plasmon, is looked for only where the plasmon lies under 5 eV.", "At 633 nm, by axis, ε is 4.7 + 18i across c and −2.3 + 16i along c. Depending on the polarisation, it reflects 48% across c and 53% along c, a contrast of 5 points.", "The absorption of a small sphere of it in water has no strong, clear peak between 0.5 and 5 eV, but rises to 53 μm² per μm³ by 5 eV. The sphere's plasmon needs ε₁ near −3.5 and a small ε₂.", "From 4.15 eV to 4.60 eV, ε₁ is negative for one polarisation and positive for another, and that is the widest of several such stretches. But to count as hyperbolic it has to be larger in size than ε₂ in both, and no such range is 0.05 eV wide. Within that stretch it comes nearest at 4.40 eV, where ε is 0.85 + 9.9i across c and −1.1 + 9.1i along c."]}, "run_times": {"this_property": ["Our DFT code, r²SCAN single point with independent-particle optics (18 atoms, 175 k-points, 307 bands, k·p interpolation between the k-points): 4.3 min on 4 vCPUs (AMD EPYC)."]}}